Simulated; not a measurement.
{"series": "Core levels of the products of the adsorption of HCl on amorphous HfO₂", "what_changes": "how the surface is ended", "about": "These values are gathered from the members' own records, and the series may have further members that aren't given here. A pair of members is compared in the methods that have both. The methods disagree on it if two put it in opposite orders, each by more than any stated margin, and it's otherwise too close to tell if one is within that margin. Signs are counted likewise. A percentage is null where the mean size is within the margin. Agreement between methods doesn't show that they're right.", "quantities": [{"quantity": "Cl 2p3/2 binding energy from the clean face's vacuum level, in eV", "methods_and_checks": ["Plane-wave PAW DFT in VASP 6.6.1, as the difference of total energies with and without a core hole, corrected on a surface for the hole's periodic images. Each functional takes the same structure, which r²SCAN+rVV10 in our DFT code relaxed, mostly from a learned potential's proposal. Each element's binding energies are tied to one measured line, so the functionals' agreement on their size shows little, and it's their changes between members that test them. The runs have a frozen core, and on our test molecules r²SCAN's 2p shifts of Al, Si, P and S were on average 6 to 7% larger than all-electron PySCF's, by up to 0.6 eV, and some metals' were off by as large a share or more. A small shift whose initial- and final-state parts nearly cancel can be off by a larger one. A member with unlike atoms of an element gives the sort that its note names. Unless the quantity names an element, that atom can be of another element from one member to the next, as the one that binds comes first. Outside metals each face has its own zero, its vacuum level, so a change of binding energy between faces includes that of their potentials, and spectra wouldn't show it as it stands. Members can differ in their site and coverage, and their own records have the known errors."], "members": [{"member": "bare amorphous HfO₂", "note": "2p3/2 of Cl, bonded to Hf of the surface; its sort is unchecked against measurements", "r²SCAN": 203.6, "HSE06": 203.61, "PBEsol": 203.65}, {"member": "amorphous HfO₂ with 6.7 F per nm²", "note": "2p3/2 of Cl, bonded to Hf of the surface; its sort is unchecked against measurements", "r²SCAN": 203.35, "HSE06": 203.36, "PBEsol": 203.39}, {"member": "amorphous HfO₂ with 6.7 OH per nm²", "note": "2p3/2 of Cl, bonded to Hf of the surface; its sort is unchecked against measurements", "r²SCAN": 202.97, "HSE06": 203.02, "PBEsol": 203.01}], "agreement": {"margin": 0.1, "all methods": {"on_each_member's_sign": {"agree": 3, "disagree": 0}, "on_each_pair's_order": {"agree": 3, "disagree": 0}}, "HSE06 against r²SCAN": {"on_each_member's_sign": {"agree": 3, "disagree": 0}, "on_each_pair's_order": {"agree": 3, "disagree": 0}, "mean_difference": 0.0233, "mean_absolute_difference_as_percent_of_the_mean_size": 0.0, "mean_absolute_difference_in_changes_between_members_as_percent_of_their_mean_size": 6.3}, "PBEsol against r²SCAN": {"on_each_member's_sign": {"agree": 3, "disagree": 0}, "on_each_pair's_order": {"agree": 3, "disagree": 0}, "mean_difference": 0.0433, "mean_absolute_difference_as_percent_of_the_mean_size": 0.0, "mean_absolute_difference_in_changes_between_members_as_percent_of_their_mean_size": 1.6}}}, {"quantity": "shift from free HCl's Cl bonded to H, in eV", "methods_and_checks": ["Plane-wave PAW DFT in VASP 6.6.1, as the difference of total energies with and without a core hole, corrected on a surface for the hole's periodic images. Each functional takes the same structure, which r²SCAN+rVV10 in our DFT code relaxed, mostly from a learned potential's proposal. Each element's binding energies are tied to one measured line, so the functionals' agreement on their size shows little, and it's their changes between members that test them. The runs have a frozen core, and on our test molecules r²SCAN's 2p shifts of Al, Si, P and S were on average 6 to 7% larger than all-electron PySCF's, by up to 0.6 eV, and some metals' were off by as large a share or more. A small shift whose initial- and final-state parts nearly cancel can be off by a larger one. A member with unlike atoms of an element gives the sort that its note names. Unless the quantity names an element, that atom can be of another element from one member to the next, as the one that binds comes first. Outside metals each face has its own zero, its vacuum level, so a change of binding energy between faces includes that of their potentials, and spectra wouldn't show it as it stands. Members can differ in their site and coverage, and their own records have the known errors."], "members": [{"member": "bare amorphous HfO₂", "note": "2p3/2 of Cl, bonded to Hf of the surface; counted from free HCl's Cl bonded to H; its sort is unchecked against measurements", "r²SCAN": -3.79, "HSE06": -3.78, "PBEsol": -3.74}, {"member": "amorphous HfO₂ with 6.7 F per nm²", "note": "2p3/2 of Cl, bonded to Hf of the surface; counted from free HCl's Cl bonded to H; its sort is unchecked against measurements", "r²SCAN": -4.04, "HSE06": -4.03, "PBEsol": -4.0}, {"member": "amorphous HfO₂ with 6.7 OH per nm²", "note": "2p3/2 of Cl, bonded to Hf of the surface; counted from free HCl's Cl bonded to H; its sort is unchecked against measurements", "r²SCAN": -4.42, "HSE06": -4.37, "PBEsol": -4.38}], "agreement": {"margin": 0.1, "all methods": {"on_each_member's_sign": {"agree": 3, "disagree": 0}, "on_each_pair's_order": {"agree": 3, "disagree": 0}}, "HSE06 against r²SCAN": {"on_each_member's_sign": {"agree": 3, "disagree": 0}, "on_each_pair's_order": {"agree": 3, "disagree": 0}, "mean_difference": 0.0233, "mean_absolute_difference_as_percent_of_the_mean_size": 0.6, "mean_absolute_difference_in_changes_between_members_as_percent_of_their_mean_size": 6.3}, "PBEsol against r²SCAN": {"on_each_member's_sign": {"agree": 3, "disagree": 0}, "on_each_pair's_order": {"agree": 3, "disagree": 0}, "mean_difference": 0.0433, "mean_absolute_difference_as_percent_of_the_mean_size": 1.1, "mean_absolute_difference_in_changes_between_members_as_percent_of_their_mean_size": 1.6}}}, {"quantity": "shift from the substrate's own line, of a surface atom that the species has changed, in eV", "methods_and_checks": ["Plane-wave PAW DFT in VASP 6.6.1, as the difference of total energies with and without a core hole, corrected on a surface for the hole's periodic images. Each functional takes the same structure, which r²SCAN+rVV10 in our DFT code relaxed, mostly from a learned potential's proposal. Each element's binding energies are tied to one measured line, so the functionals' agreement on their size shows little, and it's their changes between members that test them. The runs have a frozen core, and on our test molecules r²SCAN's 2p shifts of Al, Si, P and S were on average 6 to 7% larger than all-electron PySCF's, by up to 0.6 eV, and some metals' were off by as large a share or more. A small shift whose initial- and final-state parts nearly cancel can be off by a larger one. A member with unlike atoms of an element gives the sort that its note names. Unless the quantity names an element, that atom can be of another element from one member to the next, as the one that binds comes first. Outside metals each face has its own zero, its vacuum level, so a change of binding energy between faces includes that of their potentials, and spectra wouldn't show it as it stands. Members can differ in their site and coverage, and their own records have the known errors."], "members": [{"member": "bare amorphous HfO₂", "note": "4f7/2 of surface Hf bonded to 5 O, and to Cl of the species; its sort is unchecked against measurements", "r²SCAN": 0.31, "HSE06": 0.31, "PBEsol": 0.28}, {"member": "amorphous HfO₂ with 6.7 F per nm²", "note": "4f7/2 of surface Hf bonded to 5 O and F, and to Cl of the species; its sort is unchecked against measurements", "r²SCAN": 0.51, "HSE06": 0.53, "PBEsol": 0.46}, {"member": "amorphous HfO₂ with 6.7 OH per nm²", "note": "4f7/2 of surface Hf bonded to 6 O, and to Cl of the species; its sort is unchecked against measurements", "r²SCAN": 1.0, "HSE06": 1.06, "PBEsol": 0.92}], "agreement": {"margin": 0.1, "all methods": {"on_each_member's_sign": {"agree": 3, "disagree": 0}, "on_each_pair's_order": {"agree": 3, "disagree": 0}}, "HSE06 against r²SCAN": {"on_each_member's_sign": {"agree": 3, "disagree": 0}, "on_each_pair's_order": {"agree": 3, "disagree": 0}, "mean_difference": 0.0267, "mean_absolute_difference_as_percent_of_the_mean_size": 4.4, "mean_absolute_difference_in_changes_between_members_as_percent_of_their_mean_size": 8.7}, "PBEsol against r²SCAN": {"on_each_member's_sign": {"agree": 3, "disagree": 0}, "on_each_pair's_order": {"agree": 3, "disagree": 0}, "mean_difference": -0.0533, "mean_absolute_difference_as_percent_of_the_mean_size": 8.8, "mean_absolute_difference_in_changes_between_members_as_percent_of_their_mean_size": 7.2}}}]}